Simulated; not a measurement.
{"formula": "SrLa2SnN4", "space_group": "Cmcm", "property": "infrared spectrum", "method": {"name": "r²SCAN, from the harmonic vibrations at Γ and the Born charges", "program": "dft", "known_error": "In our tests of r²SCAN on 200 measured infrared and Raman lines of 41 crystals, half of the frequencies were within 1.6% and nine in ten within 7%, soft ones worst, but no intensity was compared with a measurement."}, "notes": ["By symmetry, the optical modes are 7Ag + 5B1g + 2B2g + 7B3g, seen in Raman spectra alone; 8B1u + 8B2u + 5B3u, seen in infrared spectra alone; and 3Au, seen in neither.", "Only a few kinds of bond are examined in naming a mode's motion, so it may also stretch others.", "The lines are at their harmonic, transverse frequencies, and a negative one is imaginary. Stability away from Γ wasn't calculated. Intensities are areas, averaged over directions and for a mole of the formula as it's written. A relative one has the largest as 100, and is null where symmetry forbids the line. Brackets give the direction of the field that is absorbed. Only the main shares of the kinetic energy are given.", "The values leave out spin–orbit coupling."], "caution": "Some of these results are doubtful; see the notes after them.", "structure": {"cell": {"a": 3.638, "b": 12.597, "c": 12.733}, "sites": [["Sr", "4c", 0, 0.1053, 0.25], ["La", "8f", 0, 0.3707, 0.0334], ["Sn", "4c", 0, 0.837, 0.25], ["N", "4a", 0, 0, 0], ["N", "4c", 0, 0.4331, 0.25], ["N", "8f", 0, 0.2617, 0.6224]], "relaxed_in": "r²SCAN", "starting_structure": "a calculated one from the Alexandria database"}, "values": {"infrared_active_lines": 21, "strongest_line_cm-1": null, "as_calculated_for_the_unstable_structure": {"strongest_line_cm-1": 198, "its_intensity_km_per_mol": 2408, "total_intensity_km_per_mol": 11846, "highest_polar_longitudinal_frequency_cm-1": 718, "lines": [{"frequency_cm-1": -81, "symmetry": "B1u (∥ c)", "relative_intensity": 11, "raman_active": false, "kinetic_energy": "N 50%, Sr 44%"}, {"frequency_cm-1": 54, "symmetry": "B1u (∥ c)", "relative_intensity": 2, "raman_active": false, "kinetic_energy": "La 90%"}, {"frequency_cm-1": 56, "symmetry": "Ag", "relative_intensity": null, "raman_active": true, "kinetic_energy": "Sn 45%, Sr 42%"}, {"frequency_cm-1": 59, "symmetry": "B2u (∥ b)", "relative_intensity": 0, "raman_active": false, "kinetic_energy": "La 38%, Sr 33%, N 23%"}, {"frequency_cm-1": 61, "symmetry": "B1g", "relative_intensity": null, "raman_active": true, "kinetic_energy": "Sr 97%"}, {"frequency_cm-1": 66, "symmetry": "B3u (∥ a)", "relative_intensity": 2, "raman_active": false, "kinetic_energy": "Sr 83%"}, {"frequency_cm-1": 67, "symmetry": "B3g", "relative_intensity": null, "raman_active": true, "kinetic_energy": "Sr 76%, La 22%"}, {"frequency_cm-1": 67, "symmetry": "Au", "relative_intensity": null, "raman_active": false, "kinetic_energy": "La 97%"}, {"frequency_cm-1": 78, "symmetry": "B1g", "relative_intensity": null, "raman_active": true, "kinetic_energy": "La 54%, Sn 38%"}, {"frequency_cm-1": 89, "symmetry": "B2u (∥ b)", "relative_intensity": 5, "raman_active": false, "kinetic_energy": "La 55%, N 22%, Sn 21%"}, {"frequency_cm-1": 96, "symmetry": "B2g", "relative_intensity": null, "raman_active": true, "kinetic_energy": "La 99%"}, {"frequency_cm-1": 108, "symmetry": "B3u (∥ a)", "relative_intensity": 17, "raman_active": false, "kinetic_energy": "Sn 51%, La 35%"}, {"frequency_cm-1": 110, "symmetry": "B1u (∥ c)", "relative_intensity": 0, "raman_active": false, "kinetic_energy": "N 69%, Sr 22%"}, {"frequency_cm-1": 113, "symmetry": "B1g", "relative_intensity": null, "raman_active": true, "kinetic_energy": "La 45%, Sn 42%"}, {"frequency_cm-1": 117, "symmetry": "Ag", "relative_intensity": null, "raman_active": true, "kinetic_energy": "La 73%, Sr 25%"}, {"frequency_cm-1": 122, "symmetry": "B3g", "relative_intensity": null, "raman_active": true, "kinetic_energy": "La 63%, Sr 18%"}, {"frequency_cm-1": 140, "symmetry": "B2u (∥ b)", "relative_intensity": 38, "raman_active": false, "kinetic_energy": "Sr 36%, La 23%, N 23%"}, {"frequency_cm-1": 156, "symmetry": "Ag", "relative_intensity": null, "raman_active": true, "kinetic_energy": "Sn 30%, La 30%, Sr 28%"}, {"frequency_cm-1": 164, "symmetry": "B3g", "relative_intensity": null, "raman_active": true, "kinetic_energy": "Sn 46%, La 45%"}, {"frequency_cm-1": 173, "symmetry": "Au", "relative_intensity": null, "raman_active": false, "kinetic_energy": "N 98%"}, {"frequency_cm-1": 185, "symmetry": "B1u (∥ c)", "relative_intensity": 1, "raman_active": false, "kinetic_energy": "Sn 54%, N 27%, La 17%"}, {"frequency_cm-1": 192, "symmetry": "B1u (∥ c)", "relative_intensity": 59, "raman_active": false, "kinetic_energy": "N 74%, La 18%"}, {"frequency_cm-1": 198, "symmetry": "B2g", "relative_intensity": null, "raman_active": true, "kinetic_energy": "N 99%"}, {"frequency_cm-1": 198, "symmetry": "B3u (∥ a)", "relative_intensity": 100, "raman_active": false, "kinetic_energy": "N 81%, Sn 18%"}, {"frequency_cm-1": 200, "symmetry": "Ag", "relative_intensity": null, "raman_active": true, "kinetic_energy": "La 88%"}, {"frequency_cm-1": 206, "symmetry": "B2u (∥ b)", "relative_intensity": 1, "raman_active": false, "kinetic_energy": "N 60%, La 23%"}, {"frequency_cm-1": 213, "symmetry": "B3g", "relative_intensity": null, "raman_active": true, "kinetic_energy": "La 65%, Sn 30%"}, {"frequency_cm-1": 221, "symmetry": "B1g", "relative_intensity": null, "raman_active": true, "kinetic_energy": "N 87%"}, {"frequency_cm-1": 233, "symmetry": "B3g", "relative_intensity": null, "raman_active": true, "kinetic_energy": "N 92%"}, {"frequency_cm-1": 299, "symmetry": "B1u (∥ c)", "relative_intensity": 2, "raman_active": false, "kinetic_energy": "N 76%"}, {"frequency_cm-1": 303, "symmetry": "Au", "relative_intensity": null, "raman_active": false, "kinetic_energy": "N 99%"}, {"frequency_cm-1": 307, "symmetry": "B3u (∥ a)", "relative_intensity": 34, "raman_active": false, "kinetic_energy": "N 99%"}, {"frequency_cm-1": 315, "symmetry": "B2u (∥ b)", "relative_intensity": 89, "raman_active": false, "kinetic_energy": "N 74%, Sn 16%"}, {"frequency_cm-1": 340, "symmetry": "B3g", "relative_intensity": null, "raman_active": true, "kinetic_energy": "N 97%"}, {"frequency_cm-1": 347, "symmetry": "Ag", "relative_intensity": null, "raman_active": true, "kinetic_energy": "N 85%"}, {"frequency_cm-1": 424, "symmetry": "B2u (∥ b)", "relative_intensity": 6, "raman_active": false, "kinetic_energy": "N 92%", "motion": "stretches Sn–N"}, {"frequency_cm-1": 424, "symmetry": "Ag", "relative_intensity": null, "raman_active": true, "kinetic_energy": "N 91%", "motion": "stretches Sn–N"}, {"frequency_cm-1": 431, "symmetry": "B3u (∥ a)", "relative_intensity": 32, "raman_active": false, "kinetic_energy": "N 94%", "motion": "stretches Sn–N"}, {"frequency_cm-1": 432, "symmetry": "B1g", "relative_intensity": null, "raman_active": true, "kinetic_energy": "N 95%", "motion": "stretches Sn–N"}, {"frequency_cm-1": 439, "symmetry": "B1u (∥ c)", "relative_intensity": 9, "raman_active": false, "kinetic_energy": "N 94%"}, {"frequency_cm-1": 459, "symmetry": "B2u (∥ b)", "relative_intensity": 17, "raman_active": false, "kinetic_energy": "N 99%"}, {"frequency_cm-1": 623, "symmetry": "B1u (∥ c)", "relative_intensity": 54, "raman_active": false, "kinetic_energy": "N 95%", "motion": "stretches Sn–N"}, {"frequency_cm-1": 662, "symmetry": "B3g", "relative_intensity": null, "raman_active": true, "kinetic_energy": "N 92%", "motion": "stretches Sn–N"}, {"frequency_cm-1": 670, "symmetry": "Ag", "relative_intensity": null, "raman_active": true, "kinetic_energy": "N 97%", "motion": "stretches Sn–N"}, {"frequency_cm-1": 701, "symmetry": "B2u (∥ b)", "relative_intensity": 11, "raman_active": false, "kinetic_energy": "N 97%", "motion": "stretches Sn–N"}]}}, "ground_state": {"method": "r²SCAN", "program": "dft", "energy_above_hull_meV_per_atom": 73, "magnetic_order": "none"}, "notes_on_the_results": {"notes": ["The second strongest line, at 315 cm⁻¹, is 89% as strong as the strongest, so a small error could make them change places. No line or strength counts as a value, since the structure is unstable.", "The Born charges, as means over directions and each element's atoms, are 2.46 for Sr, 4.10 for La, 3.15 for Sn and −3.45 for N. A line's dipole needn't follow from the mean Born charges, since their principal values run from 2.31 to 3.74 for Sn and from −5.09 to −1.99 for N.", "An imaginary frequency means that in r²SCAN the crystal would distort along that vibration. Moving the atoms along the vibration at 81i cm⁻¹ would lower the space group to Cmc2_1.", "The remaining notes are on the crystal's structure and ground state.", "At its size, the gap in r²SCAN is typically 20 to 40% too narrow, by our tests, and can be under half the real one."]}, "run_times": {"this_property": ["r²SCAN DFPT Γ-point phonons, permittivity and Born charges with their ground state (16 atoms, 80 k-points, further k-points of its own for the field's response): 1.8 min on 16 vCPUs (Intel Xeon)."]}}